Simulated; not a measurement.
{"material": "amorphous Ni₆₁Si₃₉", "nominal_atomic_percent": {"Ni": 61.0, "Si": 39.0}, "how_its_cells_were_made": "The learned potential PET-MAD-S 1.6 cooled 6 melts of about 100 atoms (starting temperature 1600 to 1900 K) at 18 to 54 K/ps, with its pressure corrected to DFT's, to 45% of their starting temperature, and then to 300 K in a few ps. VASP, in r²SCAN at one k-point, without spin, then relaxed each glass's atoms and volume at 0 K. So fast a quench leaves more disorder than a real glass has, and the composition may really crystallise or unmix.", "cell": "Number 6 of 6. One cell's values scatter about the glass's.", "atoms_in_the_cell": {"Ni": 61, "Si": 39}, "structure": {"method": "A learned potential's quench, relaxed in r²SCAN by VASP.", "cubic_cell_side_angstrom": 10.388, "positions_angstrom": {"Ni": [[9.37, 10.37, 2.04], [8.02, 1.31, 7.86], [8.7, 8.01, 1.68], [5.53, 1.06, 3.08], [10.17, 9.98, 5.79], [6.14, 2.67, 4.86], [4.77, 6.85, 7.83], [7.67, 9.55, 6.73], [8.8, 3.64, 4.45], [6.13, 7.73, 1.01], [4.18, 0.57, 6.73], [4.36, 3.22, 2.75], [3.53, 4.35, 0.65], [2.45, 1.81, 0.03], [0.94, 5.49, 7.1], [4.12, 9.91, 4.41], [7.87, 4.44, 0.08], [3.7, 9.33, 8.56], [5.82, 4.66, 6.59], [9.55, 5.19, 8.85], [3.87, 4.08, 5.14], [6.9, 3.51, 2.57], [1.96, 8.77, 5.01], [6.57, 3.27, 8.54], [9.15, 0.55, 9.84], [2.1, 8.01, 10.36], [2.02, 0.82, 5.51], [10.32, 2.16, 2.86], [5.6, 6.89, 3.18], [2.9, 5.99, 9.21], [7.03, 5.74, 8.44], [9.54, 6.05, 3.79], [8.57, 2.25, 1.08], [6.21, 8.55, 4.91], [0.75, 4.58, 2.73], [2.35, 7.44, 7.19], [9.87, 8.48, 10.01], [1.22, 10.25, 9.34], [0.33, 3.65, 0.39], [6.53, 8.25, 8.97], [1.91, 3.18, 6.54], [7.31, 5.88, 5.0], [5.44, 9.98, 0.09], [7.55, 5.88, 2.02], [10.2, 8.56, 3.67], [3.15, 3.54, 8.68], [2.47, 8.99, 2.44], [8.82, 7.73, 5.58], [1.98, 2.91, 4.08], [4.68, 1.56, 9.07], [8.82, 7.5, 8.04], [1.6, 6.79, 3.24], [9.92, 6.02, 0.96], [5.77, 3.3, 0.42], [7.0, 9.56, 2.58], [0.23, 1.36, 7.56], [4.73, 6.49, 5.45], [9.73, 3.55, 6.83], [3.67, 6.79, 1.61], [2.94, 1.01, 2.6], [8.28, 1.39, 5.42]], "Si": [[1.71, 9.63, 7.16], [2.07, 3.01, 1.85], [3.61, 7.63, 3.9], [8.37, 9.76, 4.39], [0.11, 1.99, 5.26], [0.53, 8.11, 1.59], [0.38, 1.29, 0.75], [3.03, 5.02, 3.17], [8.06, 6.79, 10.17], [0.97, 0.11, 3.52], [6.75, 7.33, 6.8], [3.02, 10.03, 0.44], [3.27, 5.23, 6.99], [0.6, 7.09, 5.46], [2.5, 1.39, 8.11], [9.01, 4.22, 2.16], [7.81, 1.5, 3.15], [8.98, 2.89, 9.16], [8.79, 5.62, 6.68], [4.57, 1.56, 1.04], [5.97, 10.32, 8.08], [3.93, 1.82, 4.68], [5.68, 4.77, 4.05], [1.73, 5.74, 0.82], [7.76, 7.52, 3.55], [6.12, 0.39, 5.47], [0.55, 4.55, 5.01], [7.7, 9.46, 0.31], [4.64, 2.82, 7.05], [4.77, 9.31, 2.28], [4.43, 7.68, 9.93], [5.46, 5.28, 1.51], [0.9, 3.59, 8.58], [9.57, 9.68, 8.03], [6.95, 1.47, 9.95], [7.54, 3.25, 6.55], [0.68, 6.99, 8.84], [4.1, 8.6, 6.3], [5.01, 4.84, 9.12]]}}, "density": {"method": "The volume that VASP's r²SCAN gave after the learned potential's quench.", "known_error": "Against 31 measured amorphous metals it was 3% high on average, and its root-mean-square error in a change was 9%.", "g_per_cm3": 6.93}, "resistivity": {"method": "Calculated by the Kubo–Greenwood formula, in r²SCAN without spin, by our plane-wave PAW DFT code, at 500 eV on a shifted 3×3×3 mesh. The formula's delta function is broadened to a half-width of 0.1 eV at 1/e of its height. The conductivity is averaged over the axes. The structure is VASP's relaxed one, with no thermal motion, so the temperature enters only by the Fermi function. Spin–orbit coupling, localisation beyond the cell, and a real sample's impurities, voids and surfaces are left out.", "known_error": "It narrowly missed our bar on 93 measured amorphous metals with under 40% of Mn, Fe and Co. It was about 10% low on average, and the root-mean-square error of the logarithm was 26% (32% among films), against 53% for one constant. By a split made afterwards, the 71 that are based on transition metals give 21% against 28%, with 83% of clearly different pairs in the right order, where our bar is 85%. All ten that measure over 300 µΩ cm came out at 0.4 to 0.7 of that. Only one of the 93 held nitrogen, and none was a boride or phosphide of an early transition metal.", "cautions": ["Some of these results are doubtful; see the notes after them."], "at_300_k_microohm_cm": 208.0, "at_other_broadenings_microohm_cm": {"0.05 eV": 249.0, "0.2 eV": 182.0, "0.4 eV": 172.0}, "notes_on_the_results": {"cautions": ["In this cell, the program found no broadening at which the conductivity is level at 300 K.", "Halving or doubling the broadening changes it by over a fifth, so it isn't converged.", "The ten checked alloys that were calculated at over 200 µΩ cm came out at 0.5 to 1.4 of their measured values, and mostly too low."]}}, "density_of_states": {"method": "Our sums over the same levels, in r²SCAN without spin, by our plane-wave PAW DFT code, each broadened by exp(−x²/s²) with s = 0.15 eV, and counting both spins.", "known_error": "It wasn't checked against measurements. A measured Sommerfeld coefficient is larger than the bare one, by the electrons' coupling to vibrations and spins.", "at_the_fermi_level_per_ev_and_atom": 0.36}, "run_times": ["r²SCAN ground state and Kubo–Greenwood sums in our DFT code (100 atoms): 154 s on 16 vCPUs (AMD EPYC)."]}